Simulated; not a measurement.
{"step": "Me-amd* + H2O* → HMe-amd* + OH*", "abbreviations": {"HMe-amd": "N,N'-dimethylacetamidine, C4H10N2", "Me-amd": "N,N'-dimethylacetamidinate, C4H9N2"}, "face": "Ru(0001)", "about": "Part of a network of reactions for the thermal atomic layer deposition of Ru on itself. The slab was cut from the crystal at rev-vdW-DF2's lattice (a = 2.711, c = 4.276 Å), and is 6.4 Å thick, with its lowest 50% of atoms held. In rev-vdW-DF2's tests of this slab with Cl, CO and an adatom, a finer k-mesh than the energies' moved an energy of adsorption by up to 0.01 eV (0.5%), a wider cell (where the site was the same) by 0.01 eV (0.6%), and more held layers by 0.07 eV (3.3%), where the percentages are of those energies' mean size.", "method": "Plane-wave PAW DFT in our DFT code. rev-vdW-DF2 made the structures and vibrations, from starts that learned potentials proposed, and r²SCAN+rVV10, optB88-vdW and RPBE are single points on those structures. optB88-vdW is close kin to rev-vdW-DF2, so their agreement shows little, and RPBE has no dispersion, so it binds large fragments too weakly. A star marks what is adsorbed. Each fragment is alone in its cell on a clean face, where a film that grows is crowded and rough. Energies are electronic, with no zero-point energy unless they say so. The slab is Ru64, with its lowest 32 atoms held, in a cell of 1.02 nm² by 25 Å, with a dipole correction. Its k-mesh is 2×2 shifted for structures and 3×3 shifted for energies, which are extrapolated from a Gaussian smearing of 0.2 eV. Each energy had a search for lower electronic states. rev-vdW-DF2's also tested for a magnet, and the other methods have spin only where it found one. Wavenumbers are with the slab held still, so by the reduced mass the stretch of a bond to one of its atoms is too low, by up to about half where that atom is much the lighter. Reactants and products are each at their lowest found, and apart, from runs that aren't among those timed here. Atoms count as bonded within 1.22 times the sum of their covalent radii plus 0.1 Å, and hollows of different stacking aren't told apart.", "search": "The learned potential PET-MAD began 18 scans and 40 guesses with the bonds half made, and refined the lowest, which it also tried at 24 other places. Another learned potential climbed from 32 copies of the lowest tops. DFT tried 4 of the lowest paths, and a lower one may exist. Moves between sites and conformers are taken to be faster than the step. One calculator jumped between all these structures, which is the likely cause of any warning on its trajectory's energy.", "known_errors": ["Against 15 barriers of small molecules on Ru, Rh, Ir and NiAl, derived from measurements (three are those of functionals that match molecular beams, one of them RPBE), the mean absolute error was 0.41 eV (46% of the mean size) in rev-vdW-DF2, 0.50 (55%) in r²SCAN+rVV10, 0.35 (39%) in optB88-vdW and 0.16 (18%) in RPBE. On average rev-vdW-DF2 put the 7 from the gas 0.56 eV (77%) too low, the 5 splittings on the surface 0.29 eV (31%) too low and the 3 recombinations 0.28 eV (22%) too high. In rev-vdW-DF2, 29 differences between them of over 0.2 eV (0.87 on average) were 58% off, and 86% had the right sign. So rev-vdW-DF2 missed our pass mark (0.2 eV and 25%, with differences under 50% off and 85% right in sign). RPBE met it. Trends between faces are barely tested. No measured case had a halogen, a precursor or a large ligand, or was on Mo or a silicide.", "A random 162 steps were searched again on PET-MAD alone, about three times as hard and from another seed. In rev-vdW-DF2 its top was over 0.1 eV lower (about 14% of a typical barrier) in 24, and that much higher in 11. Only 10 of the lower ones were converged saddles that lead to the products, and those were at most 0.5 eV lower.", "As a test of the program alone, VASP made r²SCAN+rVV10 single points on the same structures for 1099 steps of smaller fragments without spin. Its barriers differed from our DFT code's by a mean 0.004 eV (0.6% of their mean size), and by at most 0.03."], "outcome": "The top is a saddle that was converged on DFT's forces, with a negative curvature along its mode. DFT relaxations from its two sides gave the structures before and after it. Those could stop at 0.05 eV/Å, so either may be a shelf and no true minimum.", "top_above_the_reactants_eV": {"rev-vdW-DF2": 0.18, "r²SCAN+rVV10": 0.19, "optB88-vdW": 0.22, "RPBE": 0.47, "range": "0.29 eV, 109% of their mean size (0.04 eV without RPBE)"}, "reaction_energy_eV": {"rev-vdW-DF2": -0.18, "r²SCAN+rVV10": -0.22, "optB88-vdW": -0.14, "RPBE": 0.14, "range": "0.36 eV, 212% of their mean size (0.08 eV without RPBE)", "signs": "differ, but only by RPBE's"}, "rates": {"about": "By transition-state theory, at kT/h over the highest in free energy of the top and the two sides, with no tunnelling, diffusion or count of equivalent paths. Where two fragments meet, a constant is per site, and is to be multiplied by both coverages. The adsorbate's atoms vibrate harmonically on a rigid slab, with imaginary modes and those under 50 cm⁻¹ raised to that, which understates the entropy of what is loosely bound.", "°C": [200, 300, 400], "forward": {"rev-vdW-DF2_zero_point_change_to_the_top_eV": -0.09, "rev-vdW-DF2_prefactor_over_the_top_at_300_°C_per_s": "3.7e+10", "log10_rate_constant_per_s": {"rev-vdW-DF2": [9.6, 9.8, 9.8], "r²SCAN+rVV10": [9.6, 9.7, 9.8], "optB88-vdW": [9.2, 9.4, 9.5], "RPBE": [6.6, 7.2, 7.7], "range": [3.0, 2.6, 2.1], "range_without_RPBE": [0.4, 0.4, 0.3]}}, "backward": {"rev-vdW-DF2_zero_point_change_to_the_top_eV": -0.13, "rev-vdW-DF2_prefactor_over_the_top_at_300_°C_per_s": "6.1e+12", "log10_rate_constant_per_s": {"rev-vdW-DF2": [10.3, 10.7, 11.1], "r²SCAN+rVV10": [9.8, 10.4, 10.7], "optB88-vdW": [10.3, 10.8, 11.1], "RPBE": [10.6, 11.0, 11.3], "range": [0.8, 0.6, 0.6], "range_without_RPBE": [0.5, 0.4, 0.4]}}}, "in_rev-vdW-DF2": {"apart": {"Me-amd*": "N to 2 Ru; N to 1 Ru", "H2O*": "O to 1 Ru", "HMe-amd*": "N to 2 Ru; C to 1 Ru; N to 1 Ru", "OH*": "O to 3 Ru"}, "along_the_path": {"before": {"eV_against_the_top_on_the_structures_mesh": -0.12, "parting_O16–H18_Å": 1.0, "forming_N11–H18_Å": 1.79, "bonded": "N to 2 Ru; N to 1 Ru; O to 1 Ru"}, "top": {"eV_against_the_top_on_the_structures_mesh": 0.0, "parting_O16–H18_Å": 1.22, "forming_N11–H18_Å": 1.29, "bonded": "N to 2 Ru; C to 1 Ru; N to 1 Ru; O to 1 Ru"}, "after": {"eV_against_the_top_on_the_structures_mesh": -0.12, "parting_O16–H18_Å": 1.68, "forming_N11–H18_Å": 1.06, "bonded": "N to 2 Ru; C to 1 Ru; N to 1 Ru; O to 1 Ru"}}, "at_the_top": {"bonds_to_the_slab_Å": {"N5–Ru(s)": [2.13, 2.18], "C6–Ru(s)": [2.37], "N11–Ru(s)": [2.13], "O16–Ru(s)": [2.13]}, "own_bonds_Å": {"C1–N5": 1.47, "N5–C6": 1.39, "C6–C7": 1.51, "C6–N11": 1.41, "N11–C12": 1.47, "N11–H18": 1.29, "O16–H18": 1.22}, "bader_charge_e": -0.6, "bader_charges_e": {"C1": 0.3, "N5": -1.04, "C6": 0.69, "C7": 0.02, "N11": -1.05, "C12": 0.3, "O16": -1.1}, "work_function_eV": {"clean": 5.3, "with_it": 3.89}, "d_band_centre_of_the_bonded_atoms_when_clean_eV": -1.46, "largest_move_of_a_slab_atom_Å": 0.15, "wavenumbers_cm-1": "870i 88 105 113 132 149 203 212 232 256 265 280 318 342 390 399 464 487 509 548 617 746 763 923 992 1011 1065 1072 1084 1095 1126 1242 1294 1344 1352 1366 1391 1394 1410 1424 1431 1443 1450 1570 2767 2869 2895 2911 2944 3004 3005 3013 3051 3626", "structure_Å": "C1 0.00 0.00 2.66; H2 0.74 0.72 3.04; H3 -0.51 -0.49 3.52; H4 0.54 -0.81 2.13; N5 -1.01 0.61 1.78; C6 -1.62 1.77 2.22; C7 -0.95 2.65 3.25; H8 -1.34 3.67 3.19; H9 -1.15 2.26 4.27; H10 0.13 2.70 3.09; N11 -3.02 1.79 2.11; C12 -3.75 2.78 2.92; H13 -3.53 3.82 2.60; H14 -3.53 2.67 3.99; H15 -4.83 2.60 2.76; O16 -4.38 -0.29 2.15; H17 -3.95 -1.11 2.48; H18 -3.62 0.65 2.23; Ru(s) -1.78 -0.45 0.04; Ru(s) -0.48 1.87 0.14; Ru(s) -3.20 1.93 -0.01; Ru(s) -4.54 -0.47 0.04"}}, "run_times": ["a search for a fragment's poses with the learned potential PET-MAD (79 atoms): 188 s on 16 vCPUs (AMD EPYC).", "a search for a step's saddles with the learned potential PET-MAD (82 atoms): 899 s on 16 vCPUs (AMD EPYC).", "rev-vdW-DF2 search for a saddle and its ends in our DFT code, with the learned potential PET-MAD choosing the steps, 2 runs (82 atoms): 445 to 766 s each on 16 vCPUs (AMD EPYC).", "rev-vdW-DF2 relaxation of a slab in our DFT code (64 atoms): 29 s on 16 vCPUs (AMD EPYC).", "rev-vdW-DF2 single point on a slab in our DFT code, with a search for lower electronic states, 3 runs (64 to 82 atoms): 18 to 375 s each on 16 vCPUs (AMD EPYC, Intel Xeon).", "r²SCAN+rVV10 single point on a slab in our DFT code, with a search for lower electronic states, 2 runs (64 to 82 atoms): 115 to 240 s each on 16 vCPUs (AMD EPYC).", "optB88-vdW single point on a slab in our DFT code, with a search for lower electronic states, 2 runs (64 to 82 atoms): 35 to 87 s each on 16 vCPUs (AMD EPYC).", "RPBE single point on a slab in our DFT code, with a search for lower electronic states, 2 runs (64 to 82 atoms): 31 to 69 s each on 16 vCPUs (AMD EPYC).", "searches for saddles and their ends with a learned potential, and not DFT (82 atoms): 12 s on one shared H100.", "rev-vdW-DF2 force constants of an adsorbate by finite differences in our DFT code, 3 runs (82 atoms): 820 to 881 s each on 16 vCPUs (AMD EPYC)."]}